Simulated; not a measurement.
{"formula": "RuZn4", "space_group": "I4/m", "property": "Bader charges", "method": {"name": "r²SCAN, with Bader's analysis of the density", "program": "our DFT code", "known_error": "In our tests on over 100 crystals, our DFT code's and VASP's mean charges of an element differed by 0.01 e in the median, and by about 0.3 e at most, in perchlorates, where our DFT code's match a calculation with all the electrons."}, "notes": ["A Bader charge is not an oxidation state: in a salt it's usually smaller, and in an alloy it also counts how the atoms share the space.", "Our own script averages the atoms' charges, and gives any maximum of the density on a bond between two like atoms of a non-metal or metalloid to those atoms.", "Electrons between the atoms, as in an electride, count as an atom's unless the density has a maximum there."], "caution": "The crystal's structure or ground state is in some doubt; see the notes after the results.", "structure": {"cell": {"a": 6.282, "c": 3.452}, "sites": [["Ru", "2a", 0, 0, 0], ["Zn", "8h", 0.2028, 0.3959, 0]], "relaxed_in": "r²SCAN", "starting_structure": "a calculated one from the Alexandria database"}, "values": {"mean_charges_e": {"Ru": -0.63, "Zn": 0.16}, "mean_basin_volumes_Å3": {"Ru": 17.8, "Zn": 12.6}}, "ground_state": {"method": "r²SCAN", "program": "our DFT code", "energy_above_hull_meV_per_atom": 81, "magnetic_order": "ferromagnetic", "kind_of_order_is_decided_in_this_method": false}, "notes_on_the_results": {"notes": ["The remaining notes are on the crystal's structure and ground state.", "The magnetic order is undecided, since the lowest states are too close to rank with confidence. DFT often gives a metal weak moments that the real one lacks, so this one's may not be real."]}, "run_times": {"this_property": ["Our DFT code, r²SCAN single point with Bader charges (5 atoms, 1,296 k-points, spin-polarised): 59 s on 4 vCPUs (Intel Xeon)."]}}